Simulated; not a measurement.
{"formula": "Fe4Al3Ge", "space_group": "P4/mmm", "property": "magnetic moments under pressure", "method": {"name": "r²SCAN, from cells of slightly less and more volume with the shape and atoms relaxed, at 0 K", "program": "dft", "known_error": "In our tests of r²SCAN on three strongly magnetic metals, the net moment's fall with pressure was within 12% of the measured one in two of them, but three times too small in YFe₂, and in 29 crystals whose d ln m/d ln V was 1 or more, another meta-GGA found no magnetic order in half, and typically differed by a factor of two in the rest."}, "notes": ["The remaining notes are on the crystal's structure and ground state.", "r²SCAN puts the magnetic metals Cr, Fe and Co too low in energy beside many of their compounds, so one that has been made can seem unstable, most of all where that element is among its competing phases.", "r²SCAN can give a metal moments that are too large, or that the real one lacks, and can choose the wrong order."], "caution": "Some of these results are doubtful; see the notes after them.", "structure": {"cell": {"a": 2.907, "c": 11.659}, "sites": [["Fe", "2g", 0, 0, 0.1275], ["Fe", "2g", 0, 0, 0.3824], ["Al", "1c", 0.5, 0.5, 0], ["Al", "2h", 0.5, 0.5, 0.2543], ["Ge", "1d", 0.5, 0.5, 0.5]], "relaxed_in": "r²SCAN", "starting_structure": "a calculated one from the Alexandria database"}, "values": {"log_moment_slope_with_log_volume": null, "hydrostatic_bulk_modulus_GPa": null}, "ground_state": {"method": "r²SCAN", "program": "dft", "energy_above_hull_meV_per_atom": 127, "magnetic_order": "antiferromagnetic"}, "notes_on_the_results": {"notes": ["Under pressure the cell has a strain that costs next to nothing, so no slope is given.", "Its elastic constants didn't settle whether the structure is mechanically stable, and these results are for it with its symmetry kept.", "The remaining notes are on the crystal's structure and ground state.", "Another structure of this formula, one from our own calculations in space group I4/mmm, lies 21 meV per atom below the crystal.", "In its magnetic order, a distortion strains the crystal by up to 2.2%, which is averaged out in the structure that is given."]}, "run_times": {"this_property": ["r²SCAN relaxation in a fixed cell, 4 runs (16 atoms, 432 k-points, spin-polarised): from 35 s (4 steps) to 1.9 min (10 steps) on 16 vCPUs (AMD EPYC), summing to 3.8 min."]}}